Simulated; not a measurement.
{"formula": "CaMnNiGe2", "space_group": "I-4m2", "property": "electric field gradients and quadrupole couplings", "method": {"name": "r²SCAN", "program": "our DFT code", "known_error": "In our tests on 74 crystals, none a known magnet or with a U, 83 quadrupole couplings lay typically 10% from the measured ones, but small ones can be far off, and in four salts with nearly degenerate d orbitals Fe's Mössbauer splittings were mostly 1.6 to 3 times too large."}, "notes": ["The gradients are for atoms at rest. Vzz is the tensor's principal value of largest size. A coupling is the size of eQVzz/h, for the isotope's tabulated quadrupole moment Q (Stone, IAEA, INDC(NDS)-0833, 2021).", "The gradient at Ni is less sure than the known error says. In our repeats of gradients over 0.3 × 10²¹ V/m² that passed our other checks, our DFT code's and VASP's sizes differed by over a quarter at 17 of 48 sites of Ni and 12 of 44 of Ir, against 4% of all others.", "The remaining notes are on the crystal's structure and ground state.", "r²SCAN can give a metal moments that are too large, or that the real one lacks, and can choose the wrong order."], "caution": "Some of these results are doubtful; see the notes after them.", "structure": {"cell": {"a": 4.029, "c": 10.642}, "sites": [["Ca", "2a", 0, 0, 0], ["Mn", "2c", 0, 0.5, 0.25], ["Ni", "2d", 0, 0.5, 0.75], ["Ge", "4e", 0, 0, 0.3803]], "relaxed_in": "r²SCAN", "starting_structure": "a calculated one from the Alexandria database"}, "values": {"sites": {"Ca": {"Vzz_1e21_V_per_m2": -0.5, "asymmetry": 0.28, "isotope": "43Ca", "quadrupole_coupling_size_MHz": 0.488, "highest_NQR_line_MHz": 0.104}, "Mn": {"Vzz_1e21_V_per_m2": -0.87, "asymmetry": 0.69, "Vzz_axis": "along c", "isotope": "55Mn", "quadrupole_coupling_size_MHz": 6.94, "highest_NQR_line_MHz": 1.93}, "Ni": {"Vzz_1e21_V_per_m2": 1.13, "asymmetry": 0.8, "isotope": "61Ni", "quadrupole_coupling_size_MHz": 4.42, "highest_NQR_line_MHz": 2.43}, "Ge": {"Vzz_1e21_V_per_m2": -8.69, "asymmetry": 0.58, "isotope": "73Ge", "quadrupole_coupling_size_MHz": 41.2, "highest_NQR_line_MHz": 6.67}}}, "ground_state": {"method": "r²SCAN", "program": "our DFT code", "energy_above_hull_meV_per_atom": 28, "magnetic_order": "antiferromagnetic"}, "notes_on_the_results": {"notes": ["By Löwdin's projections, Mn's d orbitals hold 5.64 electrons, and dxy + dx²−y² − (dxz + dyz)/2 − dz² is −0.04, with z along the axis of Vzz. These counts move charge from anions to cations, so they compare only between sites with like neighbours, and to about 0.03 electron. A positive imbalance makes Vzz more positive, but uneven p orbitals, which aren't counted, often outweigh it.", "At Ca, Ni and Ge, a coarser mesh of k-points may change the gradient by up to a quarter, or by 0.04 × 10²¹ V/m² where it is small.", "The gradients are those of the magnetic state, whose order, uneven filling of the orbitals or slight distortion can give a site a gradient or an asymmetry that the structure's symmetry forbids. Where it makes a site's atoms differ, the largest is given. Vzz runs from −8.69 to −8.17 at Ge. An NQR line leaves out the hyperfine field of that order, which would split it.", "Where the asymmetry is near 1, Vzz's sign and axis say little.", "The remaining notes are on the crystal's structure and ground state.", "In its magnetic order, a distortion strains the crystal by up to 0.5% and shifts atoms by up to 0.01 Å, which is averaged out in the structure that is given."]}, "run_times": {"this_property": ["Our DFT code, r²SCAN single point with electric field gradients, 2 runs (10 atoms, spin-polarised): 2.4 min (1,152 k-points) and 3.6 min (2,304 k-points) on 16 vCPUs (AMD EPYC).", "Our DFT code, r²SCAN single point (10 atoms, 525 k-points, spin-polarised): 84 s on 16 vCPUs (AMD EPYC).", "Together these used 2.0 vCPU-hours."]}}